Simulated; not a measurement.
{"formula": "TiGeSi", "space_group": "C2/c", "property": "optical response and colour of a metal", "method": {"name": "r²SCAN", "program": "dft", "known_error": "In our tests on 21 metals, its reflectance near 633 nm missed the measured one by 4 percentage points in the median, but by 19 to 28 in copper, TiN and AuAl₂, and in an earlier test by 38 in VN."}, "notes": ["The spectrum is that of independent particles, without local fields or spin–orbit coupling. The free electrons' damping isn't calculated, but taken as 0.1 eV. The transitions between bands are smeared by 0.1 eV, and their lifetimes, which would smooth peaks and dips, are left out.", "A reflectance is a flat surface's at normal incidence, and the colour is that of its mirror reflection in daylight. They and ε are means over polarisations. The film is free-standing and has that mean ε, and the sunlight is AM1.5G. The sphere is far smaller than the wavelength, and a value for a range is a mean over photon energy.", "The lowest plasmon is taken as the first energy at which ε₁ rises through zero with an ε₂ under 2, or under 5 if that zero is sharp. The strongest peak of energy loss can lie far higher. Over 8 eV ε₁ often grazes zero, so the plasmon can be many eV wide, and another zero could have counted. Its energy hasn't been tested against measurement."], "structure": {"cell": {"a": 4.901, "b": 8.438, "c": 4.963, "beta": 119.43}, "sites": [["Ti", "4e", 0, 0.1237, 0.25], ["Ge", "4e", 0, 0.7927, 0.25], ["Si", "4e", 0, 0.4634, 0.25]], "relaxed_in": "r²SCAN", "starting_structure": "an ordered model of a disordered alloy, made by putting other elements into a structure from the Materials Project or the Crystallography Open Database and relaxing it with the learned potential PET-OMat"}, "values": {"unscreened_plasma_energy_of_free_electrons_eV": 5.18, "least_unscreened_plasma_energy_over_polarisations_eV": 4.96, "polarisation_of_plasmon_and_onset": "none, as they are those of the mean ε", "lowest_plasmon_eV": 18.88, "interband_onset_eV": null, "reflectance_percent": {"450 nm": 50, "550 nm": 50, "633 nm": 51, "650 nm": 51}, "permittivity_at_633_nm": {"ε1": 7.0, "ε2": 22}, "interband_ε2": {"0.5 eV": 24, "0.75 eV": 28, "1 eV": 28, "1.25 eV": 26, "1.5 eV": 23, "2 eV": 22, "3 eV": 22, "5 eV": 19}, "colour_CIELAB": {"L*": 76, "a*": 2, "b*": 0, "C*": 2}, "sunlight_absorbed_by_an_opaque_piece_percent": 45, "daylight_through_a_10_nm_film_percent": 22, "width_of_hyperbolic_range_eV": 0.0, "absorption_of_a_small_sphere_in_water_um2_per_um3": {"400 to 700 nm": 10, "700 to 1350 nm": 5.3}, "mean_interband_ε2_from_800_to_2500_nm": 26}, "ground_state": {"method": "r²SCAN", "program": "dft", "energy_above_hull_meV_per_atom": 96, "magnetic_order": "none"}, "notes_on_the_results": {"notes": ["The free electrons' plasma energy is 5.18 eV (5.3 at 15° from a, 5.2 along b and 5.0 at 14° from c). The mean ε₁ first rises through zero at 1.10 eV, but with an ε₂ of 29 that is too damped to count as a plasmon. The lowest zero that is sharp, or has little loss, is the plasmon at 18.88 eV.", "Up to 8 eV, the mean ε₂ of the transitions between bands has local peaks of 28 at 0.9 eV and 22 at 3.0 eV. It is already over 1 at 0.3 eV, the lowest energy that is looked at, so no onset is given. A clear window, in which it stays under 1 just above the plasmon, is looked for only where the plasmon lies under 5 eV.", "At 633 nm, depending on the polarisation, the reflectance runs from 48 to 55%, a contrast of 7 points.", "The absorption of a small sphere of it in water has no strong, clear peak between 0.5 and 5 eV, but rises to 27 μm² per μm³ by 5 eV. The sphere's plasmon needs ε₁ near −3.5 and a small ε₂.", "From 3.95 eV to 5.06 eV, ε₁ is negative for one polarisation and positive for another, and that is the widest of several such stretches. But to count as hyperbolic it has to be larger in size than ε₂ in both, and no such range is 0.05 eV wide. Within that stretch it comes nearest at 4.73 eV, where ε is −5.7 + 22i nearly perpendicular to the ab plane and 4.5 + 18i along b.", "The remaining notes are on the crystal's structure and ground state.", "Another structure of this formula, one from Alexandria in space group Cmcm, lies 40 meV per atom below the crystal."]}, "run_times": {"this_property": ["r²SCAN single point with independent-particle optics (6 atoms, 9×9×9 k-mesh, 38 empty bands): 6.2 min on 4 vCPUs (AMD EPYC)."]}}